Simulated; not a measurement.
{"formula": "Ba2ScVO6", "space_group": "Fm-3m", "property": "band gap", "method": {"name": "HSE06, without phonons or spin–orbit coupling, but for the values that name the coupling", "program": "dft", "known_error": "In our tests on 25 oxides of early transition metals to which it gave 2 to 4 eV, HSE06 missed the measured gap, mostly an edge of absorption, by 0.4 eV on average, and was usually too wide."}, "values": {"band_gap_eV": 2.7, "gap_type": "indirect", "valence_top_at": "Γ", "conduction_bottom_at": "X", "least_direct_gap_eV": 2.75, "least_direct_gap_at": "X", "band_gap_with_spin_orbit_eV": 2.69}, "structure": {"cell": {"a": 8.047}, "sites": [["Ba", "8c", 0.25, 0.25, 0.25], ["Sc", "4a", 0, 0, 0], ["V", "4b", 0.5, 0.5, 0.5], ["O", "24e", 0.2638, 0, 0]], "relaxed_in": "r²SCAN", "starting_structure": "a calculated one from the Alexandria database"}, "ground_state": {"method": "r²SCAN", "program": "dft", "energy_above_hull_meV_per_atom": 83, "band_gap_eV": 1.67, "magnetic_order": "none"}, "notes_on_the_results": {"notes": ["The gap with spin–orbit coupling is HSE06's, less the 0.01 eV that the coupling takes from the gap in r²SCAN on this structure."]}, "run_times": {"this_property": ["HSE06 single point (10 atoms, 4×4×4 k-mesh): 9 s on 16 vCPUs (AMD EPYC).", "r²SCAN+SOC single point with band energies (10 atoms, 4×4×4 k-mesh, with a search for the band edges over many further k-points): 4 s on 16 vCPUs (AMD EPYC).", "Together these used 3.5 vCPU-minutes.", "Of these, the runs added for a study of the band edges with spin–orbit coupling (methods run: r²SCAN+SOC) used 64 vCPU-seconds.", "A calculation may also rest on runs that weren't added for it."]}}